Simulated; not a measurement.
{"formula": "LaMg2AgAu4", "space_group": "R-3m", "property": "orbital make-up of the electronic states", "method": {"name": "r²SCAN, with Löwdin's projections of the states", "program": "our DFT code", "known_error": "In our tests on 61 crystals, our DFT code and VASP agreed within 0.05 eV on a centre and 1 point on a share nine times in ten, but another choice of orbitals often changes a share by 10 to 60% of itself, and typically moves a centre by 0.1 eV, or by 0.3 for an early metal's d and 0.7 for a metal's p."}, "notes": ["Our DFT code projects the states on free atoms' orbitals, made orthogonal by Löwdin's method, and our own script averages over energy, so counts and shares are approximate.", "A shell's centre is the mean energy of the middle 80% of its filled states, over all its element's atoms, and its marks are the means around their 10% and 90% points. Its count includes its share of the bonds, so a formally empty shell has one too.", "Energies are from the Fermi level, and states are counted down to −12 eV, or −17 for La 5d. A shell may have gaps between its marks, so its centre is a mean and needn't be a level. Weight in a distant band can pull a mark far out, and the centre too.", "Densities of states are of both spins, and are converged to about 5%, except beside narrow peaks and in dips. Those at the Fermi level are averaged over about 0.1 eV, so beside a steep edge they take in its tail.", "The d shell of La is wide enough to take in part of the neighbours' states, so its weight in the filled states and at the Fermi level can be too high.", "The f shell of La is empty in the free atom, so its count is mixed in from other states, and its weight in the filled states and at the Fermi level depends much on the projection.", "These states are calculated without spin–orbit coupling, which would split Au 5d."], "caution": "Some of these results are doubtful; see the notes after them.", "structure": {"cell": {"a": 4.602, "c": 27.262}, "sites": [["La", "3a", 0, 0, 0], ["Mg", "6c", 0, 0, 0.231], ["Ag", "3b", 0, 0, 0.5], ["Au", "6c", 0, 0, 0.1223], ["Au", "6c", 0, 0, 0.3977]], "relaxed_in": "r²SCAN", "starting_structure": "a calculated one from the Alexandria database"}, "values": {"filled_shells": {"La 5d": {"electrons_per_atom": 2.2, "centre_eV": -2.44, "lower_mark_eV": -5.7, "upper_mark_eV": -0.3}, "La 4f": {"electrons_per_atom": 0.2, "centre_eV": -2.21, "lower_mark_eV": -5.2, "upper_mark_eV": -0.2}, "Ag 4d": {"electrons_per_atom": 9.9, "centre_eV": -4.87, "lower_mark_eV": -6.3, "upper_mark_eV": -3.4}, "Au 5d": {"electrons_per_atom": 9.7, "centre_eV": -4.8, "lower_mark_eV": -6.0, "upper_mark_eV": -3.6}}, "states_at_the_fermi_level_per_eV_per_atom": 0.41, "mean_states_per_eV_per_atom_in_ranges_from_the_fermi_level": {"−1.5 to 0 eV": 0.32, "−0.3 to 0 eV": 0.39, "0 to 0.3 eV": 0.42, "0 to 1.5 eV": 0.45}, "shares_at_the_fermi_level_percent": {"La 5d": 26, "Au 5d": 6, "La 4f": 3, "Ag 4d": 1, "the rest": 64}, "states_at_the_fermi_level_per_eV_per_atom_of_its_element": {"La 5d": 0.85, "La 4f": 0.092, "Ag 4d": 0.033, "Au 5d": 0.052}}, "ground_state": {"method": "r²SCAN", "program": "our DFT code", "energy_above_hull_meV_per_atom": 93, "magnetic_order": "none"}, "notes_on_the_results": {"notes": ["Within 1.5 eV of the Fermi level the density of states, per eV and atom and averaged over about 0.1 eV, is highest (0.52) at +0.35 eV. Within 1.5 eV of the Fermi level it is lowest (0.21) at −1.20 eV.", "The rest of the states lies in shells that aren't named, such as most elements' outer s, or in no orbital, as between the atoms. At the Fermi level it is so large that the named shells are a poor description. Most metals' empty p shells aren't projected on, so their neighbours' counts and shares take in part of that weight."]}, "run_times": {"this_property": ["Our DFT code, r²SCAN single point with density of states (8 atoms, 9×9×9 k-mesh, 17×17×17 k-mesh for the density of states): 30 s on 16 vCPUs (AMD EPYC)."]}}